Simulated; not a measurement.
{"subject": "Segregation of Cl in place of Si to the (114)[1-10] symmetric tilt boundary of WSi2 (C11b)", "series": ["Guests in place of Si at the (114)[1-10] symmetric tilt boundary of WSi2 (C11b), in which the guest changes", "Cl in place of Si at the grain boundaries of WSi2 (C11b), in which the boundary changes"], "method": "Plane-wave PAW r²SCAN, at a cutoff of 360 eV, with no spin–orbit coupling, zero-point energy or entropy. The periodic cell has 144 sites and one guest for every 0.82 nm² of the boundary, 9.1 Å from its images. Its size is fixed, and its second boundary, whose atoms are held, is 12.0 Å away. The learned potential PET-MAD proposed forms at the boundary from 63 starts. r²SCAN relaxed 6 of those forms, mostly the likeliest to be lowest. The perfect crystal, in a cell of 81 sites, was searched likewise. Throughout, the perfect crystal included, the guest replaces one Si atom. It may prefer another sort of site, which isn't compared here. A guest beside a vacancy wasn't tried, and a large one may lie lower there. Relaxations ran to 0.015 eV/Å, looser than the program's default, on 4 k-points with a Gaussian smearing of 0.25 eV. Each energy is a single point on 29 k-points, at a smearing of 0.15 eV, with a search for lower electronic states, extrapolated to no smearing. In those the program solves a few k-points and interpolates to the rest, which isn't its default, and the search's trials take a coarser mesh. The other cells' meshes are about as dense. The other methods are such single points on r²SCAN's lowest structures, scaled to their own volume of WSi2: PBEsol (390 eV, lengths × 0.9988) and RPBE (390 eV, lengths × 1.011). Neighbours are an element's atoms up to 1.25 times as far as its nearest. A segregation energy is a form's energy less that of the guest's lowest form in the perfect crystal, so a negative one means that the boundary binds it. The perfect crystal's lowest form was also relaxed in r²SCAN in a cell of 432 sites. That changes its lowest energy by +0.04 eV in r²SCAN, +0.04 eV in PBEsol and +0.04 eV in RPBE, and the segregation energies count from there. Whether the guest would dissolve or precipitate isn't tested.", "known_errors": "In our tests on 6 cases in conducting compounds, twice the area moved the lowest segregation energy by 0.03 eV on average (3% of the mean size, and at most 0.05 eV), and the change in the work of separation by 0.02 eV on average (2% of the mean size, and at most 0.03 eV). Harder searches on other potentials found a form over 0.05 eV lower, in the bulk or at the boundary, in 1 of 20 random cases, and on the faces in 1 of 20. The wider cells were of NiAl, RuAl and TiN, the searches were in those, ZrN and TaN, and neither had a silicide or an antisite. In MoSi2 and WSi2 a defect's energy can converge slowly with the cell's size. So a weak binding's sign may differ at a lower coverage. ", "lab_check": "Too few measurements could be compared to pass or fail our segregation energies in conducting compounds. Against the only one, a loosely measured free energy in NiAl, r²SCAN bound the guest too strongly, by 438% of the measured size.", "clean_boundary": {"method": "r²SCAN", "crystal": "C11b", "disorientation_deg": 81.48, "energy_J_m2": 2.038, "excess_volume_A": 0.17, "work_of_separation_J_m2": 3.56, "roomiest_hole_radius_A": 2.04, "roomiest_hole_radius_in_the_bulk_A": 1.74, "repeat_in_coincidence_cells": 1, "found_by": "A search of 1,028 trials on interatomic potentials, ranked by the learned PET-MAD, varied the grains' slide, the boundary's number of atoms and its repeat, at the crystal's composition. r²SCAN relaxed the lowest candidates, and this is the lowest of those that ended soundly, or the simplest that ties with it. Another form lies within 3% of its energy."}, "in_the_perfect_crystal": [{"form": "in place of Si", "r²SCAN": {"site_without_the_guest": {"neighbours": "9 Si at a mean 2.88 Å and 5 W at a mean 2.61 Å", "Voronoi_volume_A3": 13.4}, "guest_to_neighbours_A": {"W": [2.4, 2.79, 2.79, 2.79, 2.79], "Si": [2.63, 2.63, 2.63, 2.63, 2.82, 3.2, 3.2, 3.2, 3.2]}, "guest_Voronoi_volume_A3": 14.4, "largest_move_of_the_host_A": 0.11, "guest_Bader_charge_e": -0.72}}], "at_the_boundary": [{"form": "in place of Si, 1.1 Å from the plane (the roomiest site)", "such_places_per_nm2": 3.68, "r²SCAN": {"site_without_the_guest": {"neighbours": "3 Si at a mean 2.56 Å and 5 W at a mean 2.61 Å", "Voronoi_volume_A3": 14.6}, "guest_off_that_site_A": 0.52, "guest_to_neighbours_A": {"W": [2.29, 2.44, 2.48], "Si": [2.68, 2.85, 2.86, 3.16, 3.17, 3.24]}, "guest_Voronoi_volume_A3": 16.2, "largest_move_of_the_host_A": 0.25, "guest_Bader_charge_e": -0.72, "segregation_energy_eV": -2.13}}, {"form": "in place of Si, 0.2 Å from the plane", "such_places_per_nm2": 3.68, "r²SCAN": {"site_without_the_guest": {"neighbours": "5 Si at a mean 2.51 Å and 4 W at a mean 2.65 Å", "Voronoi_volume_A3": 13.5}, "guest_off_that_site_A": 0.42, "guest_to_neighbours_A": {"W": [2.32, 2.4, 2.68], "Si": [2.43, 2.58, 2.59, 2.75, 3.0, 3.01]}, "guest_Voronoi_volume_A3": 14.6, "largest_move_of_the_host_A": 0.18, "guest_Bader_charge_e": -0.82, "segregation_energy_eV": -1.92}}, {"form": "in place of Si, 1.7 Å from the plane", "such_places_per_nm2": 3.68, "r²SCAN": {"site_without_the_guest": {"neighbours": "6 Si at a mean 2.62 Å and 4 W at a mean 2.60 Å", "Voronoi_volume_A3": 13.4}, "guest_off_that_site_A": 0.31, "guest_to_neighbours_A": {"W": [2.38, 2.54, 2.67], "Si": [2.54, 2.62, 2.73, 2.89, 2.94, 2.97, 3.09]}, "guest_Voronoi_volume_A3": 15.3, "largest_move_of_the_host_A": 0.37, "guest_Bader_charge_e": -0.75, "segregation_energy_eV": -1.84}}, {"form": "in place of Si, 0.7 Å from the plane", "such_places_per_nm2": 3.68, "r²SCAN": {"site_without_the_guest": {"neighbours": "6 Si at a mean 2.59 Å and 4 W at a mean 2.60 Å", "Voronoi_volume_A3": 13.3}, "guest_off_that_site_A": 0.32, "guest_to_neighbours_A": {"W": [2.36, 2.43, 2.53], "Si": [2.49, 2.58, 2.59, 2.69, 2.73, 2.91]}, "guest_Voronoi_volume_A3": 14.0, "largest_move_of_the_host_A": 0.3, "guest_Bader_charge_e": -0.82, "segregation_energy_eV": -1.41}}, {"form": "in place of Si, 1.9 Å from the plane", "such_places_per_nm2": 3.68, "r²SCAN": {"site_without_the_guest": {"neighbours": "5 W at a mean 2.63 Å and 7 Si at a mean 2.86 Å", "Voronoi_volume_A3": 14.5}, "guest_off_that_site_A": 0.51, "guest_to_neighbours_A": {"W": [2.37, 2.44, 2.45, 2.66], "Si": [2.95, 2.99, 2.99, 2.99, 3.01, 3.02, 3.09, 3.26, 3.31, 3.39]}, "guest_Voronoi_volume_A3": 15.4, "largest_move_of_the_host_A": 0.2, "guest_Bader_charge_e": -0.72, "segregation_energy_eV": -1.17}}, {"form": "in place of Si, 1.1 Å from the plane (the tightest site)", "such_places_per_nm2": 3.68, "r²SCAN": {"site_without_the_guest": {"neighbours": "4 Si at a mean 2.48 Å and 5 W at a mean 2.61 Å", "Voronoi_volume_A3": 13.1}, "guest_off_that_site_A": 1.09, "guest_to_neighbours_A": {"W": [2.23, 2.41], "Si": [2.27, 2.67]}, "guest_Voronoi_volume_A3": 15.7, "largest_move_of_the_host_A": 1.12, "guest_Bader_charge_e": -0.82, "segregation_energy_eV": -0.47}}], "lowest_form": {"segregation_energy_eV": {"r²SCAN": -2.13, "PBEsol": -1.77, "RPBE": -1.79}, "agreement": "The methods agree on the sign. In r²SCAN, PBEsol and RPBE the boundary binds the guest. They span 0.36 eV, or 17% of the largest."}, "cohesion": {"method": "The cell is parted at the weakest cut that was found for the clean boundary (others may be as weak) by 13 Å of vacuum, with a dipole correction, and relaxed. The change in the work of separation is the guest's energy on the faces less that in its lowest form at the boundary (Rice and Wang's measure), so a positive one strengthens it and a negative one embrittles it. This is ideal brittle parting, with no plasticity, and it matters only as far as the guest gathers there. r²SCAN relaxed 3 of the potential's forms on the faces.", "lab_check": "Too few measurements could be compared to pass or fail our changes to cohesion in conducting compounds. r²SCAN had the right sign for 0 of 2 guests that mechanical tests find to strengthen NiAl's boundaries, or for 2 of 2 with the guest left where the cut finds it. No other compound was checked.", "with_the_guest_in_its_lowest_form_on_or_just_under_either_face": {"form": "1.1 Å beyond the outermost plane of a face that ends in Si, with one Si site left empty 1.9 Å away", "r²SCAN": {"site_without_the_guest": {"neighbours": "1 Si at a mean 2.32 Å and 3 W at a mean 2.58 Å"}, "guest_off_that_site_A": 1.85, "guest_to_neighbours_A": {"W": [2.33]}, "largest_move_of_the_host_A": 0.18, "guest_Bader_charge_e": -0.58, "change_in_work_function_eV": 0.27, "segregation_energy_eV": -5.99}, "change_in_work_of_separation_eV_per_guest": {"r²SCAN": -3.85, "PBEsol": -3.54, "RPBE": -3.84}, "at_this_coverage": {"r²SCAN": {"J_m2": -0.76, "percent_of_the_clean_work": -21.2}}, "agreement": "The methods agree on the sign. In r²SCAN, PBEsol and RPBE it lowers the work of separation of the boundary. They span 0.31 eV, or 8% of the largest."}, "with_the_guest_left_where_that_cut_finds_it": {"form": "0.7 Å beyond the outermost plane of a face that ends in Si, with one Si site left empty on the other face", "r²SCAN": {"site_without_the_guest": {"neighbours": "2 Si at a mean 2.50 Å and 4 W at a mean 2.60 Å"}, "guest_to_neighbours_A": {"W": [2.46], "Si": [3.34, 3.34, 3.47, 3.47, 3.52, 3.56, 3.57, 3.82]}, "largest_move_of_the_host_A": 0.23, "guest_Bader_charge_e": -0.62, "change_in_work_function_eV": 0.41, "segregation_energy_eV": -5.18}, "change_in_work_of_separation_eV_per_guest": {"r²SCAN": -3.04, "PBEsol": -2.57, "RPBE": -2.97}, "at_this_coverage": {"r²SCAN": {"J_m2": -0.6, "percent_of_the_clean_work": -16.8}}, "agreement": "The methods agree on the sign. In r²SCAN, PBEsol and RPBE it lowers the work of this parting, which isn't the easiest. They span 0.47 eV, or 15% of the largest."}}, "structure": {"about": "The lowest form at the boundary, relaxed in r²SCAN, in Å, from the guest outwards. The boundary is normal to z.", "cell": [[6.813, -5.988, 0.0], [6.813, 5.988, 0.0], [0.0, 0.0, 24.01]], "atoms": "Cl 0.00 0.00 0.00; W -1.21 0.50 -1.88; W 0.72 2.32 -0.19; W -1.89 0.53 1.50; Si 2.37 -1.20 -0.32; Si 0.46 1.38 2.45; Si -2.51 -1.25 -0.58; Si 0.52 -2.91 1.09; Si 1.08 1.26 -2.69; W 2.75 0.62 1.48; Si -1.74 -1.96 1.90; W 0.47 -1.17 3.00; Si -1.21 -2.11 -2.32; Si 0.80 -2.99 -1.30; Si -1.52 2.94 -1.35; W 1.02 -1.25 -3.23; Si -1.72 3.05 1.05; W 3.37 0.48 -1.75; Si 2.75 -1.96 1.95; W -1.58 -3.63 -0.14; Si -4.24 -0.14 0.43; Si -1.81 -0.30 3.91; Si 2.81 3.12 1.04; Si 3.00 2.88 -1.35; Si -1.23 -0.40 -4.23; Si 0.51 3.98 1.92; Si -1.83 2.25 3.44; Si 3.29 -2.07 -2.29; W -3.85 2.35 -0.11; Si -1.22 2.17 -3.77; Si -3.51 1.28 -2.61; Si 1.05 3.92 -2.30; Si -0.05 4.75 -0.42; Si 2.74 -0.28 3.90; Si 4.88 -0.14 0.38; W -3.52 -1.26 -3.20; Si 2.73 2.28 3.44; Si 0.44 0.57 4.91; Si -4.10 1.44 2.41; Si 0.44 -3.73 3.46; W -4.09 -1.13 2.89; Si 1.06 0.45 -5.19; Si 3.32 -0.39 -4.19; W 0.44 3.13 4.38; Si 1.05 -3.83 -3.71; Si 3.35 2.15 -3.73; Si -1.21 -4.74 -2.60; W -1.83 -2.85 4.39; W 0.40 -5.41 1.45; W 1.06 3.00 -4.68; W -1.22 -2.99 -4.68; Si 4.97 1.42 2.41; Si 0.44 -1.99 5.37; W -1.24 4.72 -3.22; W 5.02 -1.16 2.90; W 2.72 -2.86 4.40; W -5.72 0.52 -1.73; Si 1.06 -2.12 -5.65; Si -3.49 0.46 -5.17; W -1.84 1.42 5.87; Si -4.10 0.57 4.90; W -1.21 1.29 -6.19; W 3.32 -2.98 -4.68; W 2.71 1.42 5.87; Si -1.84 -1.15 6.39; Si -1.21 -1.29 -6.68; Si -1.83 3.99 5.37; Si -1.21 3.87 -5.65; Si -3.48 -2.12 -5.65; Si 4.99 0.57 4.89; Si 2.70 -1.15 6.39; Si -4.10 -2.00 5.37; Si -5.77 -0.38 -4.18; W 3.34 1.29 -6.17; Si 0.43 2.26 6.87; W 0.43 -0.29 7.36; W 0.43 -4.57 5.86; Si -6.36 -0.29 3.88; Si 1.07 2.13 -7.15; Si 3.34 -1.28 -6.67; Si 5.60 0.45 -5.17; W 1.07 -0.44 -7.65; W 1.06 -4.70 -6.17; Si 0.43 4.83 6.39; Si -1.84 -3.72 6.87; Si -1.20 -3.86 -7.14; Si -3.48 2.13 -7.14; Si 1.07 4.71 -6.66; Si -4.11 2.26 6.87; Si 0.44 -2.88 7.84; W -3.47 -0.44 -7.64; W -4.12 -0.29 7.35; Si -1.87 0.58 8.30; Si -1.83 3.11 7.84; Si -1.19 0.43 -8.60; Si 2.68 0.58 8.30; Si 1.07 -3.01 -8.15; Si -1.20 2.98 -8.16; Si 2.71 3.11 7.84; W 4.97 -0.29 7.35; W -1.81 -2.00 8.82; Si 3.35 0.43 -8.60; Si 3.34 2.98 -8.15; W 2.73 -2.00 8.82; W -1.20 -2.16 -9.13; W 5.62 -0.44 -7.64; Si 0.38 1.47 9.44; W 0.46 3.99 8.82; Si 1.09 1.26 -9.62; Si 0.43 -1.18 9.73; Si 0.40 -5.41 8.30; W 3.34 -2.16 -9.13; W 1.07 3.83 -9.13; Si 1.04 -1.32 -10.10; Si -3.45 1.26 -9.62; Si -5.74 0.43 -8.60; Si -4.16 1.47 9.44; Si -4.11 -1.18 9.73; W -1.94 2.25 10.26; Si 4.93 1.47 9.44; Si -3.50 -1.32 -10.10; Si -1.51 -0.17 10.67; Si -1.18 -4.72 -9.62; W 2.60 2.25 10.26; W -1.13 2.11 -10.58; W 0.33 -3.74 10.26; Si 4.97 -1.18 9.73; Si -1.25 -0.42 -10.98; Si 3.03 -0.17 10.67; Si -1.23 4.67 -10.10; W 3.41 2.11 -10.58; W 1.14 -3.88 -10.58; Si 3.30 -0.42 -10.98; Si 1.61 -2.07 11.53; W 0.90 0.35 11.91; Si 1.22 2.85 -11.60; Si -1.05 -3.13 -11.60; Si -2.94 -2.07 11.53; Si -0.66 3.92 11.53; Si -6.05 -0.17 10.67; Si -3.32 2.85 -11.60; Si -5.79 -0.42 -10.98; W -3.65 0.35 11.91; W 5.44 0.35 11.91"}, "run_times": ["relaxations with the learned potential PET-MAD, which propose the guest's sites, 3 runs (81 to 144 atoms): 63 to 428 s each on 16 vCPUs (AMD EPYC).", "r²SCAN relaxation, 17 runs (81 to 144 atoms): 36 to 574 s each on 8 vCPUs (AMD EPYC, Intel Xeon).", "r²SCAN single point, with a search for lower electronic states, in the DFT code, 4 runs (81 atoms): 214 to 284 s each on 8 vCPUs (AMD EPYC).", "PBEsol stresses of the perfect crystal, for its lattice, in the DFT code (3 atoms): 22 s on 16 vCPUs (AMD EPYC).", "PBEsol single point, with a search for lower electronic states, in the DFT code, 4 runs (81 atoms): 112 to 175 s each on 8 vCPUs (AMD EPYC).", "RPBE stresses of the perfect crystal, for its lattice, in the DFT code (3 atoms): 25 s on 16 vCPUs (AMD EPYC).", "RPBE single point, with a search for lower electronic states, in the DFT code, 4 runs (81 atoms): 104 to 195 s each on 8 vCPUs (AMD EPYC).", "r²SCAN single point, with a search for lower electronic states, in the DFT code, 8 runs (144 atoms): 327 to 790 s each on 16 vCPUs (AMD EPYC, Intel Xeon).", "PBEsol single point, with a search for lower electronic states, in the DFT code, 2 runs (144 atoms): 251 to 268 s each on 16 vCPUs (AMD EPYC).", "RPBE single point, with a search for lower electronic states, in the DFT code, 2 runs (144 atoms): 207 to 334 s each on 16 vCPUs (AMD EPYC, Intel Xeon).", "r²SCAN single point, with a search for lower electronic states, in the DFT code, 2 runs (144 atoms): 31 to 41 s each on one H200.", "PBEsol single point, with a search for lower electronic states, in the DFT code, 3 runs (144 atoms): 25 to 40 s each on one H200.", "RPBE single point, with a search for lower electronic states, in the DFT code, 3 runs (144 atoms): 25 to 28 s each on one H200.", "r²SCAN relaxation (432 atoms): 26 s on one H100.", "r²SCAN single point, with a search for lower electronic states, in the DFT code, 2 runs (432 atoms): 44 to 55 s each on one H100.", "PBEsol single point, with a search for lower electronic states, in the DFT code, 2 runs (432 atoms): 23 to 32 s each on one H100.", "RPBE single point, with a search for lower electronic states, in the DFT code, 2 runs (432 atoms): 29 to 35 s each on one H100."]}